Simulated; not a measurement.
{"formula": "Ba(BrO3)2·H2O", "space_group": "C2/c", "property": "elastic stiffness", "method": {"name": "r²SCAN, from the stresses under strains of about 1% with the atoms relaxed, at 0 K", "program": "dft", "known_error": "In our tests of r²SCAN on semiconductors and insulators without moments, the bulk modulus was typically 6% from the measured one (167 crystals), and the shear modulus 4%, mostly too high (57)."}, "notes": ["The constants are the independent ones, in Voigt's notation, with x along a and y in the plane of a and b.", "The first three moduli are a polycrystal's, as Hill's means of Reuss's and Voigt's bounds, and they give the sound speeds and the Debye temperature. The hydrostatic bulk modulus is a single crystal's, in the limit of zero pressure. The minimum conductivity is Cahill's estimate of what vibrations alone would carry in the same solid fully disordered, at high temperature, and isn't the crystal's.", "An elastically stable crystal can still have unstable vibrations.", "The remaining notes are on the crystal's structure and ground state.", "The gap in r²SCAN is typically 20 to 30% too narrow, by our tests."], "values": {"bulk_modulus_GPa": 35.0, "shear_modulus_GPa": 13.3, "young_modulus_GPa": 35.5, "poisson_ratio": 0.33, "elastically_stable": true, "elastic_constants_GPa": {"C11": 57.1, "C12": 24.0, "C13": 22.1, "C22": 42.1, "C23": 25.7, "C33": 83.0, "C44": 18.8, "C55": 14.7, "C66": 5.8, "C15": 2.7, "C25": -3.8, "C35": 2.6, "C46": -0.8}, "density_g_per_cm3": 3.95, "hydrostatic_bulk_modulus_GPa": 33.8, "bulk_modulus_bounds_GPa": [33.8, 36.2], "shear_modulus_bounds_GPa": [11.4, 15.2], "universal_anisotropy_index": 1.7, "bulk_over_shear_modulus": 2.63, "young_moduli_along_x_y_z_GPa": [41.3, 26.5, 64.8], "linear_compressibilities_along_x_y_z_per_TPa": [8.91, 16.0, 4.68], "longitudinal_sound_speed_km_per_s": 3.66, "transverse_sound_speed_km_per_s": 1.84, "mean_sound_speed_km_per_s": 2.06, "debye_temperature_K": 252, "minimum_lattice_thermal_conductivity_W_per_m_K": 0.69}, "measured": ["Measured: density 3.99 g/cm³ (291 K).", "Measured: density 3.99 g/cm³ (monoclinic, 298 K).", "Measured: density 3.95 g/cm³."], "structure": {"cell": {"a": 12.872, "b": 7.937, "c": 9.061, "beta": 131.64}, "sites": [["Ba", "4e", 0, 0.1404, 0.25], ["H", "8f", 0.0373, 0.2703, 0.8631], ["Br", "8f", 0.1909, 0.4716, 0.6916], ["O", "4e", 0, 0.8003, 0.25], ["O", "8f", 0.1011, 0.3485, 0.105], ["O", "8f", 0.1459, 0.0313, 0.6319], ["O", "8f", 0.189, 0.408, 0.5148]], "relaxed_in": "r²SCAN", "starting_structure": "a measured one from the Crystallography Open Database"}, "ground_state": {"method": "r²SCAN", "program": "dft", "energy_above_hull_meV_per_atom": 98, "magnetic_order": "none"}, "run_times": {"this_property": ["r²SCAN relaxation in a fixed cell for the elastic constants, 9 runs (24 atoms, 60 k-points): from 15 s (6 steps) to 42 s (9 steps) on 16 vCPUs (AMD EPYC), summing to 3.8 min."]}}